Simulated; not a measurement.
{"formula": "FeSb2O4", "space_group": "Pbam", "property": "the electronic and static permittivities, Born charges and optical vibrations at Γ", "method": {"name": "the dielectric response, starting from the crystal as relaxed in revPBE", "program": "our DFT code", "run_in": "revPBE", "as_run": ["Our DFT code calculated the response to a field and the vibrations at Γ by perturbation theory in revPBE, for the relaxed crystal, in its magnetic order."], "by_quantity": ["birefringence: revPBE, of the electrons alone, at long wavelengths; in size", "refractive index: revPBE, of the electrons alone, at long wavelengths"], "in_general": "Perturbation theory gives the electronic permittivity and, except in most magnets, the Born charges. Where it can't take the ground state's functional, another stands in. Harmonic vibrations give the ions' part. Against measurements, r²SCAN's electronic permittivity was typically 5% off (HSE06's 2%), at worst 31% high or 66% low, and the top frequency 3%. Across 120 crystals, r²SCAN's static permittivity was typically 4% off below 20, and 21% above. Our DFT code gives the electrons' response and force constants. A repeat uses VASP. Our own scripts take slopes where runs give only forces or Berry phases, impose symmetry and sum rules, find the modes, and apply Gonze and Lee's formulas.", "caveats": ["In our tests r²SCAN's ε∞ was 7% above measurement in GaAs, but 29% in Cu₂O, whose band edge has d states."]}, "notes": ["Our DFT code calculated the response to a field and the vibrations at Γ by perturbation theory in revPBE, for the relaxed crystal, in its magnetic order."], "caution": "Some of these results are doubtful; see the notes after them.", "structure": {"cell": {"a": 8.743, "b": 9.054, "c": 5.944}, "sites": [["Fe", "4e", 0, 0, 0.2234], ["Sb", "4g", 0.1599, 0.3252, 0], ["Sb", "4h", 0.1819, 0.6748, 0.5], ["O", "4g", 0.1461, 0.1076, 0], ["O", "4h", 0.0971, 0.1339, 0.5], ["O", "8i", 0.1824, 0.8303, 0.249]], "relaxed_in": "revPBE", "starting_structure": "a measured one from the Crystallography Open Database"}, "values": {"electronic_permittivity": 6.19, "static_permittivity": 12.9, "refractive_index": 2.488, "birefringence": 0.291, "lowest_optical_vibration_at_Γ_in_cm⁻¹": 41, "highest_vibration_at_Γ_without_the_longitudinal_shift_in_cm⁻¹": 669, "highest_vibration_at_Γ_with_the_longitudinal_shift_in_cm⁻¹": 669}, "notes_on_the_results": {"notes": ["Electronic permittivity ε∞, with the ions held: 5.73 along a, 5.68 along b and 7.16 along c, with a mean of 6.19. Well below the gap and above the vibrations, the mean gives a refractive index of 2.488, and the birefringence is 0.291. In revPBE, whose gaps are usually too narrow, the least direct gap is only 0.45 eV, so the index and the figures that follow from it may be too large. In our tests r²SCAN's ε∞ was 7% above measurement in GaAs, but 29% in Cu₂O, whose band edge has d states.", "Born charges in e, as means over directions: Fe +2.49, Sb1 +2.86 (principal values +2.07, +3.17 and +3.33), Sb2 +3.13 (principal values +1.94, +3.70 and +3.74), O1 −1.85 (principal values −3.14, −1.23 and −1.17), O2 −2.30 (principal values −3.19, −2.31 and −1.40), O3 −2.16 (principal values −3.48, −2.14 and −0.87).", "Static permittivity, with the ions free and the cell held: 10.6 along a, 11.5 along b and 16.7 along c, with a mean of 12.9. Of the 6.74 that the ions add to the mean, 1.04 comes from the vibration at 82 cm⁻¹ (kinetic energy 49% O, 29% Fe and 23% Sb), 0.95 from that at 264 cm⁻¹ (83% O and 16% Fe) and 0.69 from that at 513 cm⁻¹ (93% O). The lowest vibration that adds 0.1 or more is at 70 cm⁻¹ (80% Sb and 13% O), and adds 0.31. The polar vibrations' mean frequency, weighted by what each adds and taken over inverse squares, is 136 cm⁻¹.", "Optical vibrations at Γ, without the longitudinal shift, run from 41 to 669 cm⁻¹, and number 81. The lowest one's kinetic energy is 79% Sb and 21% O, and the highest one's 93% O. With the field that a long polar wave brings, the polar vibrations reach 650 cm⁻¹ at most, so the highest frequency is still the 669 of one that isn't polar."], "on_the_method": {"caveats": ["In revPBE, whose gaps are usually too narrow, the least direct gap is only 0.45 eV, so the index and the figures that follow from it may be too large."]}}, "run_times": {"this_calculation": ["Our DFT code, revPBE DFPT Γ-point phonons, permittivity and Born charges with their ground state (28 atoms, 90 k-points, 360-point k-mesh for the field's response in a reduced basis, spin-polarised): 64 min on 32 vCPUs (AMD EPYC)."]}}